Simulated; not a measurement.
{"formula": "Rh6Ga5Si", "space_group": "Immm", "property": "Bader charges", "method": {"name": "r²SCAN, with Bader's analysis of the density", "program": "our DFT code", "known_error": "In our tests on over 100 crystals, our DFT code's and VASP's mean charges of an element differed by 0.01 e in the median, and by about 0.3 e at most, in perchlorates, where our DFT code's match a calculation with all the electrons."}, "notes": ["Sites are numbered by element in the order of the structure's list, and are given only where an element's atoms differ by 0.05 e or more.", "A Bader charge is not an oxidation state: in a salt it's usually smaller, and in an alloy it also counts how the atoms share the space.", "Our own script averages the atoms' charges, and gives any maximum of the density on a bond between two like atoms of a non-metal or metalloid to those atoms.", "Electrons between the atoms, as in an electride, count as an atom's unless the density has a maximum there."], "values": {"mean_charges_e": {"Rh": -0.68, "Ga": 0.66, "Si": 0.79}, "charges_of_unlike_sites_e": {"Ga1": 0.63, "Ga2": 0.64, "Ga3": 0.69}, "mean_basin_volumes_Å3": {"Rh": 16.1, "Ga": 10.9, "Si": 10.3}}, "structure": {"cell": {"a": 4.113, "b": 6.359, "c": 12.325}, "sites": [["Rh", "4g", 0, 0.2673, 0], ["Rh", "8l", 0, 0.2414, 0.3368], ["Ga", "2b", 0, 0.5, 0.5], ["Ga", "4i", 0, 0, 0.1626], ["Ga", "4j", 0.5, 0, 0.3274], ["Si", "2c", 0.5, 0.5, 0]], "relaxed_in": "r²SCAN", "starting_structure": "a calculated one from the Alexandria database"}, "ground_state": {"method": "r²SCAN", "program": "our DFT code", "energy_above_hull_meV_per_atom": 42, "magnetic_order": "none"}, "run_times": {"this_property": ["Our DFT code, r²SCAN single point with Bader charges (12 atoms, 540 k-points): 37 s on 4 vCPUs (AMD EPYC)."]}}